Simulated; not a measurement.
{"formula": "ZrAl3", "space_group": "Pm-3m", "property": "orbital make-up of the electronic states", "method": {"name": "r²SCAN, with Löwdin's projections of the states", "program": "our DFT code", "known_error": "In our tests on 61 crystals, our DFT code and VASP agreed within 0.05 eV on a centre and 1 point on a share nine times in ten, but another choice of orbitals often changes a share by 10 to 60% of itself, and typically moves a centre by 0.1 eV, or by 0.3 for an early metal's d and 0.7 for a metal's p."}, "notes": ["Our DFT code projects the states on free atoms' orbitals, made orthogonal by Löwdin's method, and our own script averages over energy, so counts and shares are approximate.", "A shell's centre is the mean energy of the middle 80% of its filled states, over all its element's atoms, and its marks are the means around their 10% and 90% points. Its count includes its share of the bonds, so a formally empty shell has one too.", "Energies are from the Fermi level, and states are counted down to −17 eV. A shell may have gaps between its marks, so its centre is a mean and needn't be a level. Weight in a distant band can pull a mark far out, and the centre too.", "Densities of states are of both spins, and are converged to about 5%, except beside narrow peaks and in dips. Those at the Fermi level are averaged over about 0.1 eV, so beside a steep edge they take in its tail.", "The rest of the states lies in shells that aren't named, such as most elements' outer s, or in no orbital, as between the atoms. Most metals' empty p shells aren't projected on, so their neighbours' counts and shares take in part of that weight.", "The remaining notes are on the crystal's structure and ground state.", "A real form can lie above another if it is made at high pressure or temperature. DFT can also misrank two forms, as r²SCAN puts rutile above anatase, and hcp Co above bcc."], "values": {"filled_shells": {"Zr 4d": {"electrons_per_atom": 3.6, "centre_eV": -2.81, "lower_mark_eV": -5.8, "upper_mark_eV": -0.6}, "Al 3p": {"electrons_per_atom": 2.1, "centre_eV": -4.08, "lower_mark_eV": -8.1, "upper_mark_eV": -1.4}}, "states_at_the_fermi_level_per_eV_per_atom": 0.42, "mean_states_per_eV_per_atom_in_ranges_from_the_fermi_level": {"−1.5 to 0 eV": 0.28, "−0.3 to 0 eV": 0.38, "0 to 0.3 eV": 0.54, "0 to 1.5 eV": 0.51}, "shares_at_the_fermi_level_percent": {"Zr 4d": 48, "Al 3p": 33, "the rest": 19}, "states_at_the_fermi_level_per_eV_per_atom_of_its_element": {"Zr 4d": 0.81, "Al 3p": 0.19}}, "structure": {"cell": {"a": 4.086}, "sites": [["Zr", "1a", 0, 0, 0], ["Al", "3c", 0, 0.5, 0.5]], "relaxed_in": "r²SCAN", "starting_structure": "a calculated one from the Materials Project"}, "ground_state": {"method": "r²SCAN", "program": "our DFT code", "energy_above_hull_meV_per_atom": 24, "magnetic_order": "none"}, "notes_on_the_results": {"notes": ["Within 1.5 eV of the Fermi level the density of states, per eV and atom and averaged over about 0.1 eV, is highest (0.68) at the upper end of that range. Within 1.5 eV of the Fermi level it is lowest (0.17) at −0.55 eV.", "The remaining notes are on the crystal's structure and ground state.", "The crystal lies 24 meV per atom above another structure of this formula, a measured one (COD 2100751) in space group I4/mmm."]}, "run_times": {"this_property": ["Our DFT code, r²SCAN single point with density of states (4 atoms, 9×9×9 k-mesh, 16×16×16 k-mesh for the density of states): 5 s on 4 vCPUs (AMD EPYC)."]}}